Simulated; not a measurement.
{"formula": "MnPtGa", "space_group": "P-6m2", "property": "Bader charges", "method": {"name": "r²SCAN, with Bader's analysis of the density", "program": "our DFT code", "known_error": "In our tests on over 100 crystals, our DFT code's and VASP's mean charges of an element differed by 0.01 e in the median, and by about 0.3 e at most, in perchlorates, where our DFT code's match a calculation with all the electrons."}, "notes": ["A Bader charge is not an oxidation state: in a salt it's usually smaller, and in an alloy it also counts how the atoms share the space.", "Our own script averages the atoms' charges, and gives any maximum of the density on a bond between two like atoms of a non-metal or metalloid to those atoms.", "Electrons between the atoms, as in an electride, count as an atom's unless the density has a maximum there.", "The values leave out spin–orbit coupling.", "The remaining notes are on the crystal's structure and ground state.", "r²SCAN can give a metal moments that are too large, or that the real one lacks, and can choose the wrong order.", "r²SCAN's large moments on Mn made several metals' volumes over 5% too large in our tests."], "structure": {"cell": {"a": 4.298, "c": 2.861}, "sites": [["Mn", "1a", 0, 0, 0], ["Pt", "1d", "1/3", "2/3", 0.5], ["Ga", "1f", "2/3", "1/3", 0.5]], "relaxed_in": "r²SCAN", "starting_structure": "a calculated one from the Alexandria database"}, "values": {"mean_charges_e": {"Mn": 0.9, "Pt": -1.2, "Ga": 0.3}, "mean_basin_volumes_Å3": {"Mn": 11.4, "Pt": 20.8, "Ga": 13.6}}, "ground_state": {"method": "r²SCAN", "program": "our DFT code", "energy_above_hull_meV_per_atom": 73, "magnetic_order": "ferromagnetic"}, "notes_on_the_results": {"notes": ["The remaining notes are on the crystal's structure and ground state.", "The crystal lies 73 meV per atom above another structure of this formula, a measured one (COD 1523336) in space group P6_3/mmc."]}, "run_times": {"this_property": ["Our DFT code, r²SCAN single point with Bader charges (3 atoms, 5,888 k-points, spin-polarised): 2.1 min on 4 vCPUs (Intel Xeon)."]}}